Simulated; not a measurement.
{"material": "amorphous SiO₂/largely crystalline HfO₂ with an oxide layer of 75% U and 25% Be", "family": "dipole layers between amorphous silica and largely crystalline hafnia", "design": {"dopant": "Be", "codopant": "U", "share": 75}, "added_cations_1e14_per_cm2": {"Be": 1.81, "U": 5.44}, "method": "Learned potentials made this structure. NEP89 quenched the two films, and PET-MAD relaxed them, and then, with every mass set to 25 u, melted the middle of the stack at 5000 K, held it at 3200 K for 4.5 ps, cooled it to 1400 K in 9 ps and then to 100 K, and relaxed it. r²SCAN at 500 eV (PAW, Γ point, dipole correction) then relaxed it for up to 12 steps, towards 0.12 eV/Å. Atoms tagged 0 stayed where the potentials put them, and those tagged 2 moved as one body. The undoped stacks' and crystalline oxides' values were calculated beforehand in the DFT code, with the same PAW files. A threshold shift is the vacuum step of a blank, which is the same stack with a layer of HfO₂, less this stack's.", "check_against_measurements": "This method missed its check: for six elements, differences between mean shifts were 0.32 V off, where 0.25 was allowed and predicting no change gives 0.44. That supports a large change's direction, and not its size. The other quantities are unchecked. No measured shift was compared for Be. No measured shift was compared for U.", "limits": "There is no silicon channel, gate metal or fixed charge, and the layer was put at the interface by hand. The potentials have no explicit long-range electrostatics. PET-MAD's energies favour large dipoles more than r²SCAN's do, so it probably exaggerates differences between layers. The slab's free faces can set its gap. The melt's height is fixed by an assumed volume for each oxide, which the added thickness mostly repeats.", "note": "This is one small glass. Its step scatters from glass to glass by 0.6 to 1.2 V, depending on the layer, so only the mean of many is a prediction. A state's shares are as the DFT code divides it among the atoms, and another division would give other shares.", "zero_of_the_shifts": "The blank only adds HfO₂ to HfO₂, which should shift nothing, yet its vacuum step lies 0.26 ± 0.05 V from that of the stack with no layer, for an unknown cause. So the zero of these shifts is unsure by about that much, and those from the blank were mostly more negative than the measured ones. This layer's mean shift is negative from the blank and positive from the stack with no layer, so the calculation doesn't show which way it moves a threshold.", "threshold_shift_of_all_cells_V": {"mean": -0.044, "standard_error": 0.062, "cells": 123, "mean_from_the_stack_with_no_layer": 0.228}, "r2SCAN": {"vacuum_step_hafnia_less_silica_eV": -1.186, "slab_gap_eV": 1.567, "highest_filled_state_shares": {"O": 0.79, "Si": 0.01, "Hf": 0.01, "U": 0.19, "Be": 0.0}, "lowest_empty_state_shares": {"O": 0.08, "Si": 0.0, "Hf": 0.0, "U": 0.91, "Be": 0.0}, "threshold_shift_V": -0.432, "largest_force_left_eV_per_angstrom": 0.061, "dopants": {"Be": {"effective_coordination_number": 2.93, "oxygen_bond_angstrom": 1.542, "share_of_its_oxygens_on_Si": 0.83, "share_of_its_oxygens_on_Hf": 0.17}, "U": {"effective_coordination_number": 5.21, "oxygen_bond_angstrom": 2.062, "share_of_its_oxygens_on_Si": 0.25, "share_of_its_oxygens_on_Hf": 0.64}}, "Si_O_Si_bridges": 37, "oxygens_on_one_Si": 21, "O_O_bonds": 0}, "structure_from_the_learned_potentials": {"cell_angstrom": [10.5, 10.5, 30.0], "elements": "O O O O O O Si Si O Si Si O Si Si O O O Si O O O O O Si O Si O O O O O O Si O O Si Si Si O Si O O O O Si O O O Si O O Si Si Si O Si O O O Si O Si O O O Si O O O Si O O O Hf O Hf O O Hf O O O O O Hf Hf O O O O O O Hf O Hf O O O O Hf O O O O O O Hf Hf Hf Hf O O Hf O O O Hf Hf O O O Hf O O O Hf Hf Hf O Hf O O O Hf Hf O O Hf O O O O O Hf O O U O O O O O O O O U O O O O U O O U U Be Be O U O O O", "tags": "0100101101011100000011111000011001011101100101010000111000100011111111112112211222121222121121121111222111121211222221222121222221211211121121111111111111111111111111111111", "positions_angstrom": [[6.141, 8.973, 7.389], [6.724, 4.268, 13.008], [9.391, 1.949, 9.149], [10.166, 5.298, 6.343], [0.876, 7.673, 9.863], [6.963, 2.756, 8.502], [8.337, 3.196, 9.269], [10.236, 10.472, 12.084], [1.742, 6.793, 5.571], [3.885, 9.543, 10.77], [8.683, 5.002, 6.949], [8.869, 0.174, 11.207], [3.917, 5.942, 14.954], [1.848, 9.826, 16.446], [5.403, 3.307, 6.544], [3.148, 7.397, 7.748], [1.824, 9.548, 8.072], [3.17, 6.574, 6.344], [3.683, 3.306, 8.522], [4.172, 9.455, 9.139], [5.199, 9.204, 11.65], [7.226, 7.533, 12.791], [9.025, 5.957, 11.596], [3.611, 3.736, 10.107], [6.398, 6.271, 10.733], [0.199, 6.823, 6.094], [8.494, 9.266, 6.665], [4.538, 7.1, 5.615], [6.724, 8.22, 5.094], [2.538, 2.954, 10.938], [0.995, 3.192, 15.556], [7.877, 6.436, 6.728], [0.592, 8.653, 8.659], [10.476, 4.083, 12.857], [10.077, 9.801, 9.143], [9.029, 0.402, 9.616], [1.292, 7.862, 11.402], [5.71, 1.119, 13.576], [7.638, 0.006, 8.904], [10.266, 5.676, 12.556], [2.193, 5.662, 19.092], [3.407, 5.007, 6.595], [8.854, 4.558, 8.523], [0.519, 9.77, 17.368], [5.357, 8.448, 6.032], [10.135, 6.511, 13.946], [4.016, 9.436, 6.374], [4.313, 6.908, 13.698], [8.147, 7.855, 5.883], [7.968, 3.675, 6.264], [6.979, 1.038, 6.556], [7.304, 10.127, 7.377], [2.213, 1.511, 11.652], [5.272, 5.487, 10.039], [6.109, 1.828, 12.162], [4.506, 4.257, 7.511], [0.11, 7.644, 7.496], [5.345, 5.358, 8.424], [1.17, 6.376, 12.005], [3.329, 9.028, 7.823], [9.567, 7.525, 5.116], [6.842, 2.643, 6.892], [4.847, 4.659, 14.954], [6.758, 10.375, 13.878], [3.376, 0.558, 11.054], [6.576, 3.314, 11.757], [5.296, 3.79, 10.659], [6.03, 2.086, 14.844], [7.88, 3.365, 10.805], [1.729, 4.443, 16.195], [0.3, 8.944, 12.134], [0.802, 0.876, 11.196], [10.374, 3.659, 24.904], [6.731, 4.05, 15.09], [5.049, 2.605, 18.965], [10.372, 10.349, 23.379], [5.122, 9.231, 23.091], [1.725, 0.317, 19.433], [5.118, 1.375, 20.724], [5.122, 6.509, 22.892], [5.123, 3.979, 23.082], [6.87, 3.66, 24.901], [8.304, 5.311, 15.382], [8.622, 9.234, 23.086], [0.592, 6.985, 15.517], [6.872, 5.098, 23.372], [10.375, 6.465, 24.844], [10.37, 1.216, 24.856], [6.875, 5.308, 21.198], [1.621, 9.229, 23.087], [9.569, 1.095, 16.253], [7.083, 3.03, 16.98], [1.621, 7.757, 24.476], [3.457, 0.091, 21.295], [10.436, 2.535, 14.071], [8.623, 3.984, 23.09], [9.029, 8.29, 19.829], [6.981, 8.183, 17.953], [10.366, 5.82, 21.16], [5.072, 6.605, 20.747], [5.13, 1.258, 22.895], [8.622, 6.512, 22.889], [3.369, 8.905, 24.906], [6.938, 0.121, 21.276], [5.203, 10.262, 19.387], [3.006, 4.033, 17.082], [10.464, 9.706, 19.266], [1.622, 2.51, 24.48], [7.146, 9.404, 19.633], [5.122, 7.758, 24.479], [8.483, 2.712, 14.655], [8.571, 3.0, 19.133], [10.374, 5.096, 23.373], [3.373, 6.463, 24.848], [1.627, 6.506, 22.89], [10.37, 8.906, 24.903], [3.372, 10.343, 23.378], [3.218, 9.351, 19.705], [6.871, 6.466, 24.847], [6.872, 8.907, 24.904], [8.623, 1.264, 22.895], [1.509, 1.709, 20.854], [1.624, 3.977, 23.086], [10.014, 0.624, 13.516], [3.373, 3.657, 24.903], [3.373, 5.095, 23.373], [8.621, 7.762, 24.474], [5.124, 2.512, 24.477], [3.375, 1.215, 24.847], [8.705, 1.641, 20.798], [1.618, 1.257, 22.898], [4.601, 7.789, 18.847], [3.392, 5.294, 21.265], [6.872, 10.35, 23.38], [8.511, 6.547, 20.721], [10.333, 0.133, 21.195], [8.214, 5.644, 18.911], [8.623, 2.511, 24.481], [3.467, 7.841, 21.077], [10.318, 2.693, 21.162], [6.877, 1.217, 24.855], [4.206, 0.645, 13.637], [5.135, 5.125, 19.257], [1.74, 6.591, 20.774], [4.548, 9.214, 15.217], [2.31, 5.501, 14.967], [6.889, 3.876, 18.991], [2.001, 1.812, 13.232], [6.709, 7.823, 20.807], [0.649, 5.48, 16.816], [6.807, 2.6, 20.804], [2.212, 0.604, 15.586], [8.618, 0.29, 19.172], [3.102, 9.5, 17.544], [1.606, 3.013, 19.22], [5.746, 8.462, 13.571], [1.77, 8.526, 15.463], [6.474, 0.038, 16.815], [3.42, 2.603, 20.93], [6.497, 7.739, 15.452], [4.957, 8.518, 16.98], [1.346, 8.282, 19.77], [6.422, 5.45, 17.024], [7.787, 1.13, 15.972], [3.276, 3.969, 19.175], [7.624, 6.466, 11.692], [2.86, 1.004, 14.29], [9.464, 7.747, 16.494], [7.922, 6.618, 16.822], [3.634, 5.373, 10.282], [2.785, 8.488, 11.343], [4.041, 6.801, 16.343]]}, "structure_after_r2SCAN": {"cell_angstrom": [10.5, 10.5, 30.0], "elements": "O O O O O O Si Si O Si Si O Si Si O O O Si O O O O O Si O Si O O O O O O Si O O Si Si Si O Si O O O O Si O O O Si O O Si Si Si O Si O O O Si O Si O O O Si O O O Si O O O Hf O Hf O O Hf O O O O O Hf Hf O O O O O O Hf O Hf O O O O Hf O O O O O O Hf Hf Hf Hf O O Hf O O O Hf Hf O O O Hf O O O Hf Hf Hf O Hf O O O Hf Hf O O Hf O O O O O Hf O O U O O O O O O O O U O O O O U O O U U Be Be O U O O O", "tags": "0100101101011100000011111000011001011101100101010000111000100011111111112112211222121222121121121111222111121211222221222121222221211211121121111111111111111111111111111111", "positions_angstrom": [[6.141, 8.973, 7.389], [6.778, 4.311, 13.028], [9.391, 1.949, 9.149], [10.166, 5.298, 6.343], [0.892, 7.685, 9.868], [6.963, 2.756, 8.502], [8.342, 3.197, 9.261], [10.285, 10.529, 12.082], [1.742, 6.793, 5.571], [3.931, 9.546, 10.777], [8.683, 5.002, 6.949], [8.913, 0.21, 11.212], [4.066, 6.084, 15.116], [2.054, 9.938, 16.536], [5.403, 3.307, 6.544], [3.148, 7.397, 7.748], [1.824, 9.548, 8.072], [3.17, 6.574, 6.344], [3.683, 3.306, 8.522], [4.172, 9.455, 9.139], [5.237, 9.198, 11.683], [7.244, 7.571, 12.834], [9.065, 5.988, 11.746], [3.648, 3.757, 10.105], [6.453, 6.269, 10.742], [0.199, 6.823, 6.094], [8.494, 9.266, 6.665], [4.538, 7.1, 5.615], [6.724, 8.22, 5.094], [2.602, 2.972, 10.966], [1.156, 3.304, 15.627], [7.877, 6.436, 6.728], [0.592, 8.653, 8.659], [10.591, 4.13, 12.96], [10.077, 9.801, 9.143], [9.032, 0.403, 9.612], [1.318, 7.895, 11.4], [5.807, 1.2, 13.6], [7.638, 0.006, 8.904], [10.355, 5.724, 12.644], [2.378, 5.839, 19.202], [3.407, 5.007, 6.595], [8.854, 4.558, 8.523], [0.749, 9.883, 17.488], [5.357, 8.448, 6.032], [10.334, 6.585, 14.026], [4.016, 9.436, 6.374], [4.415, 7.028, 13.822], [8.147, 7.855, 5.883], [7.968, 3.675, 6.264], [6.979, 1.038, 6.556], [7.304, 10.127, 7.377], [2.282, 1.526, 11.66], [5.315, 5.496, 10.041], [6.172, 1.881, 12.176], [4.506, 4.257, 7.511], [0.11, 7.644, 7.496], [5.345, 5.358, 8.424], [1.222, 6.409, 12.003], [3.329, 9.028, 7.823], [9.567, 7.525, 5.116], [6.842, 2.643, 6.892], [5.008, 4.811, 15.087], [6.867, 10.463, 13.899], [3.445, 0.568, 11.086], [6.626, 3.366, 11.763], [5.342, 3.811, 10.663], [6.145, 2.186, 14.851], [7.919, 3.41, 10.803], [1.852, 4.549, 16.322], [0.344, 8.995, 12.133], [0.864, 0.92, 11.201], [10.624, 3.86, 25.025], [6.865, 4.16, 15.119], [5.329, 2.78, 19.071], [10.622, 10.55, 23.499], [5.372, 9.432, 23.212], [1.962, 0.498, 19.535], [5.367, 1.538, 20.845], [5.372, 6.71, 23.013], [5.373, 4.181, 23.203], [7.12, 3.861, 25.022], [8.388, 5.489, 15.366], [8.872, 9.436, 23.207], [0.774, 7.092, 15.588], [7.122, 5.299, 23.493], [10.625, 6.666, 24.965], [10.62, 1.417, 24.976], [7.111, 5.5, 21.316], [1.871, 9.431, 23.208], [9.73, 1.078, 16.219], [7.26, 3.084, 16.984], [1.871, 7.958, 24.596], [3.691, 0.284, 21.403], [10.626, 2.572, 14.147], [8.873, 4.186, 23.21], [9.261, 8.448, 19.914], [7.205, 8.312, 18.039], [10.609, 6.015, 21.281], [5.326, 6.784, 20.874], [5.38, 1.46, 23.015], [8.872, 6.713, 23.01], [3.619, 9.106, 25.027], [7.191, 0.304, 21.374], [5.443, 10.442, 19.505], [3.137, 4.152, 17.211], [10.699, 9.87, 19.377], [1.872, 2.712, 24.601], [7.391, 9.578, 19.735], [5.372, 7.96, 24.599], [8.641, 2.804, 14.711], [8.759, 3.145, 19.179], [10.624, 5.297, 23.493], [3.623, 6.664, 24.968], [1.877, 6.708, 23.01], [10.62, 9.108, 25.024], [3.622, 10.545, 23.498], [3.452, 9.534, 19.818], [7.122, 6.667, 24.968], [7.123, 9.109, 25.025], [8.873, 1.465, 23.016], [1.742, 1.862, 20.979], [1.874, 4.178, 23.206], [10.082, 0.704, 13.511], [3.624, 3.858, 25.024], [3.623, 5.296, 23.494], [8.871, 7.963, 24.595], [5.374, 2.713, 24.598], [3.625, 1.416, 24.968], [8.944, 1.804, 20.913], [1.868, 1.458, 23.018], [4.835, 7.975, 18.952], [3.627, 5.477, 21.362], [7.122, 10.551, 23.5], [8.751, 6.718, 20.837], [10.585, 0.311, 21.309], [8.425, 5.788, 19.023], [8.873, 2.712, 24.602], [3.721, 8.03, 21.182], [10.545, 2.864, 21.229], [7.127, 1.418, 24.976], [4.321, 0.685, 13.679], [5.355, 5.295, 19.378], [1.977, 6.785, 20.896], [4.702, 9.312, 15.287], [2.468, 5.633, 15.126], [7.091, 4.017, 19.094], [2.1, 1.83, 13.253], [6.952, 8.004, 20.905], [0.744, 5.584, 16.904], [7.056, 2.794, 20.918], [2.345, 0.712, 15.638], [8.863, 0.456, 19.283], [3.342, 9.68, 17.623], [1.824, 3.224, 19.366], [5.83, 8.558, 13.638], [1.969, 8.622, 15.577], [6.677, 0.121, 16.921], [3.664, 2.78, 21.005], [6.66, 7.836, 15.537], [5.208, 8.678, 17.084], [1.592, 8.467, 19.892], [6.645, 5.528, 17.163], [7.935, 1.254, 15.966], [3.484, 4.158, 19.303], [7.651, 6.471, 11.743], [2.978, 1.052, 14.322], [9.622, 7.862, 16.523], [8.124, 6.71, 16.916], [3.679, 5.392, 10.299], [2.816, 8.508, 11.337], [4.236, 6.952, 16.49]]}, "run_times": ["melt and quench of 2 cells with the learned potential PET-MAD, 64 runs (172 atoms): 2,895 to 4,950 s each on 4 vCPUs (AMD EPYC, Intel Xeon).", "r²SCAN relaxation, 128 runs (172 atoms): 465 to 4,455 s each on 16 vCPUs (AMD EPYC, Intel Xeon).", "HSE06 single point, 4 runs (172 atoms): 569 to 924 s each on 16 vCPUs (AMD EPYC)."]}